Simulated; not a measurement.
{"property": "capture of carriers at a defect's level", "host": "α-Al₂O₃", "formula": "Al2O3", "space_group": "R-3c", "defect": "Hf on a site of Al next to N on a site of O", "symbol": "Hf_Al–N_O", "level": "(+1/0)", "series": ["Capture at the levels of Hf_Al–N_O in α-Al₂O₃", "Capture at the (+1/0) level of Hf_Al in α-Al₂O₃, alone and with a neighbouring defect", "Capture at the (+1/0) level of N_O in α-Al₂O₃, alone and with a neighbouring defect"], "method": "Every value is calculated by DFT, and not measured, in our plane-wave PAW DFT code. Each is under its method's name: the screened hybrid HSE06; DD-r²SCAN, which is r²SCAN with a share of 1/ε∞ = 0.322 of unscreened exact exchange; the middle-range hybrid HISS; or plain r²SCAN, whose gap is too narrow. The cell has 190 sites, on r²SCAN's lattice, with one mean-value k-point and smooth cutoffs centred on 510 eV (HSE06 and HISS) and 540 eV (DD-r²SCAN and r²SCAN). Each charge's start came from a search of many sites, shapes and spins in r²SCAN and HSE06, on an earlier build. HSE06 relaxed those starts. To find two states that a downhill path joins, one charge's structure is then given the other charge and relaxed. Each method relaxed both states at those spins, and followed each along the line through the minima, with closed shells kept unpolarised. Lower electronic states were searched for at both minima's structures, and not at the other points. The points take a looser SCF tolerance than the default, which moved a test's energy by under 0.2 meV. Where the carrier leaves its orbital on the defect, the difference of the two curves is extended as a straight line. Levels have Kumagai and Oba's correction (Phys. Rev. B 89, 195205), and count from that method's own band edges. The ions beyond the cell are added, as a second vibration that a point charge displaces, to the relaxation energies, Huang–Rhys factors, light, barriers and cross-sections. Cross-sections follow Alkauskas, Yan and Van de Walle (Phys. Rev. B 90, 075202), on each method's anharmonic curves. All take HSE06's electron–phonon coupling with the bands within 26 meV of the edge, uncorrected for the cell's charge, and a point charge's Sommerfeld factor at HSE06's harmonic mean mass. That analysis is by our own code. There is no spin–orbit coupling, dispersion term, vibrational entropy or narrowing of the gap by vibrations.", "lab_check": {"result": "This kind missed most of the marks that were set before it was compared with measurements. Only its levels passed. The figures are HSE06's, mostly for Si, Ge and GaN, and no gate oxide or silicon nitride was checked.", "levels": "Passed in HSE06 and DD-r²SCAN, and missed in the other two. 55 of 57 were found, and missed by 0.13 eV on average (10% of the gap), and by up to 0.67. DD-r²SCAN's missed by 0.13, HISS's by 0.18 and r²SCAN's by 0.28. Differences within a host missed by 0.14 eV, which is 90% of their mean size, though those over 0.2 eV had the right sign in 93% of pairs. The only three in oxides (Ga₂O₃ and ZnO) were all about 0.4 eV too shallow (34 to 71% of their depth). HSE06's gaps of GaN and AlN are 8% too narrow, and the other hybrids' 5 to 16% too wide. Oxides' gaps may be further off.", "relaxation_energies": "Missed. 20 were too large by 0.17 eV on average (53% of the measured mean), as an offset and not a factor, and the other hybrids' were larger still. In GaN about 0.07 eV of that comes from how the measured ones are defined. Changes within a host were good to 28%, and those over 0.1 eV had the right sign in 96% of pairs. Ten phonon energies were 37% too low, largely as they leave out the ions beyond the cell.", "light": "Missed. All 16 energies were too low, by 0.45 eV on average (17%; DD-r²SCAN's missed by 12% and HISS's by 11%) and by up to 1.3 in ZnO, though changes over 0.2 eV within a host all had the right sign. Ten widths in GaN were within 11% on average, but their order was unreliable.", "cross_sections": "Missed badly. 30 of 44 got a value. The 16 that release under three times their relaxation energy were off by a median factor of 10, and by up to 10⁵. The other 14 were off by a median factor of about 6,000, and by up to 10¹⁰ or more, nearly all too low, as were all 7 at attractive centres.", "barriers": "Missed. The cross-sections' own had a value for only 11, which missed by 0.02 eV on average, or as much as their size. Of the 16 classical barriers on the curves, 8 were under 0.1 eV, and the rest were 0.12 to 2.3 eV. So a high barrier or a small cross-section here doesn't show that the real capture is slow."}, "known_error": "A random sample, of 69 levels of 25 defects, was repeated in HSE06 in a cell about twice as large, at one k-point. In gaps over 2 eV the levels moved by 0.3% of the gap on average, the relaxation energies by 1.5% of their mean and the barriers by 5% of theirs. In narrower gaps those were 1.3%, 7% and 27%, the last mostly in a few cases. Cross-sections typically moved under twofold, but at worst by over 10⁵ (in Ge). By the later, fuller set of those repeats, about one in nine distances between the minima, and one in seven Huang–Rhys factors, moved by 10% or more. Searching 26 crossings in all coordinates changed their barriers by about 20% of their mean, and lowered 5 by over 0.1 eV. In a small cell, VASP's HSE06 repeated 172 sums of the two relaxation energies to 0.3% of their mean in the wider gaps, and to 0.5% in the narrower. In one more it ended in another electronic state, and was 55% higher. A barrier that rests on an extended curve is rough. Searching 61 defects again, with three times the random moves, found a lower state at 7 of their 183 stable charges (4%).", "definitions": "Q is the mass-weighted distance along the straight line from the higher charge's minimum (x = 0) to the lower's (x = 1). A charge's relaxation energy is its energy at the other's structure above its own minimum. Its phonon energy is from the cell's curvature along Q about that minimum, and its Huang–Rhys factor counts the phonons in its relaxation. A barrier on the curves is the least classical energy at which the two states meet, with the carrier at its band's edge. Tunnelling or a crossing off the line can make a real activation energy far lower, and a repulsive centre's field adds to it. Marcus's is (released − λ)²/4λ, for the mean relaxation energy λ, where the two are within twofold. A capture is inverted if it releases more than the final charge's relaxation energy. Light's energies are vertical ones, between the level and that band's edge. They're given where they lie in the gap and both charges keep the carrier on the defect, and don't show that it glows. A width is at half height, for a Gaussian. It takes one vibration along the line for all those in the cell, and so is narrower than they would give wherever soft and stiff ones both take part. A cross-section is for direct capture by many phonons alone, into one final structure, and is the coefficient over √(3kT/m), with the density-of-states mass. It leaves out capture through excited or hydrogen-like states, other vibrations, Auger capture and light, so a real one can be far larger. The carrier is taken to be in its band, though many oxides trap holes by themselves. A host's atom between the sites, with an empty site beside it, has sometimes just swung aside by about 1 Å, with its bonds whole. A small v is a vacancy.", "band_gap_eV": {"HSE06": 8.11, "DD-r²SCAN": 10.15, "HISS": 9.45, "r²SCAN": 7.15}, "level_above_valence_band_eV": {"HSE06": 2.15, "DD-r²SCAN": 3.3, "HISS": 2.81, "r²SCAN": 1.44}, "distance_between_the_minima_u½Å": {"HSE06": 1.9, "DD-r²SCAN": 1.99, "HISS": 1.97, "r²SCAN": 1.82}, "longest_move_of_an_atom_Å": {"HSE06": 0.11, "DD-r²SCAN": 0.11, "HISS": 0.12, "r²SCAN": 0.1}, "part_of_each_relaxation_energy_from_ions_beyond_the_cell_eV": 0.39, "states": [{"charge": 1, "net_spin_μB": 1, "structure_in_HSE06": "One Hf lies on a 6-fold site of Al, with 5 O at 1.97 to 2.14 Å and 1 N at 2.16 Å. One N lies on a 4-fold site of O, with 3 Al at 1.91 to 2.06 Å and 1 Hf at 2.16 Å. Those two atoms are 2.16 Å apart.", "relaxation_energy_eV": {"HSE06": 1.33, "DD-r²SCAN": 1.47, "HISS": 1.47, "r²SCAN": 1.2}, "phonon_energy_meV": {"HSE06": 47, "DD-r²SCAN": 47, "HISS": 48, "r²SCAN": 46}, "Huang_Rhys_factor": {"HSE06": 24.0, "DD-r²SCAN": 26.0, "HISS": 26.0, "r²SCAN": 21.0}}, {"charge": 0, "net_spin_μB": 0, "structure_in_HSE06": "One Hf lies on a 6-fold site of Al, with 5 O at 1.98 to 2.14 Å and 1 N at 2.01 Å. One N lies on a 4-fold site of O, with 3 Al at 1.84 to 1.94 Å and 1 Hf at 2.01 Å. Those two atoms are 2.01 Å apart.", "relaxation_energy_eV": {"HSE06": 1.44, "DD-r²SCAN": 1.54, "HISS": 1.54, "r²SCAN": 1.36}, "phonon_energy_meV": {"HSE06": 50, "DD-r²SCAN": 50, "HISS": 51, "r²SCAN": 51}, "Huang_Rhys_factor": {"HSE06": 24.0, "DD-r²SCAN": 26.0, "HISS": 26.0, "r²SCAN": 23.0}}], "electron_capture": {"reaction": "Hf_Al–N_O(+1) + e⁻ → Hf_Al–N_O(0)", "centre": "attractive", "energy_released_eV": {"HSE06": 5.97, "DD-r²SCAN": 6.85, "HISS": 6.64, "r²SCAN": 5.71}, "barrier_on_the_curves_eV": {"HSE06": "over 2.5", "DD-r²SCAN": "over 2.5", "HISS": "over 2.5", "r²SCAN": "over 2.5"}, "Marcus's_barrier_eV": {"HSE06": "over 2.5", "DD-r²SCAN": "over 2.5", "HISS": "over 2.5", "r²SCAN": "over 2.5"}, "emitted_light_eV": {"HSE06": 4.53, "DD-r²SCAN": 5.31, "HISS": 5.1, "r²SCAN": 4.35}, "its_width_at_0_K_eV": {"HSE06": 0.72, "DD-r²SCAN": 0.74, "HISS": 0.74, "r²SCAN": 0.71}, "absorbed_light_that_frees_the_carrier_eV": {"HSE06": 7.3, "DD-r²SCAN": 8.31, "HISS": 8.11, "r²SCAN": 6.91}, "doubts_on_the_cross_section": "In HSE06 the capture releases over three times its relaxation energy, where one vibration gives far too little, and other routes usually take over. An attractive centre often captures much faster through its hydrogen-like states.", "direct_multiphonon_cross_section_at_300_K_cm²": {"HSE06": "under 1e-24", "DD-r²SCAN": "under 1e-24", "HISS": "under 1e-24", "r²SCAN": "under 1e-24"}, "in_HSE06": {"coupling_eV_per_u½Å": 0.031, "coupling_taken_at": "Hf_Al–N_O(0)", "Sommerfeld_factor_at_300_K": 10.0}}, "hole_capture": {"reaction": "Hf_Al–N_O(0) + h⁺ → Hf_Al–N_O(+1)", "centre": "neutral", "energy_released_eV": {"HSE06": 2.15, "DD-r²SCAN": 3.3, "HISS": 2.81, "r²SCAN": 1.44}, "barrier_rests_on_an_extended_curve_in": "r²SCAN", "barrier_on_the_curves_eV": {"r²SCAN": 0.01}, "Marcus's_barrier_eV": {"HSE06": 0.1, "DD-r²SCAN": 0.54, "HISS": 0.28, "r²SCAN": 0.0}, "emitted_light_eV": {"HSE06": 0.81, "DD-r²SCAN": 1.83, "HISS": 1.33, "r²SCAN": 0.24}, "its_width_at_0_K_eV": {"DD-r²SCAN": 0.71, "HISS": 0.71}, "absorbed_light_that_frees_the_carrier_eV": {"HSE06": 3.58, "DD-r²SCAN": 4.84, "HISS": 4.35, "r²SCAN": 2.8}, "doubts_on_the_cross_section": "With the coupling at Hf_Al–N_O(0) instead, HSE06 gives 1.5e-17 cm².", "direct_multiphonon_cross_section_at_300_K_cm²": {"HSE06": 1.6e-16, "DD-r²SCAN": 2.7e-20, "HISS": 4.7e-18, "r²SCAN": 2.1e-15}, "its_range_among_the_hybrids_in_decades": 3.8, "in_HSE06": {"coupling_eV_per_u½Å": 0.017, "coupling_taken_at": "Hf_Al–N_O(+1)", "Sommerfeld_factor_at_300_K": 1.0, "coefficient_at_300_K_cm³_per_s": 1.3e-09, "cross_section_cm²": {"150 K": 1.7e-16, "450 K": 1.9e-16}, "its_activation_energy_near_300_K_eV": 0.01}}, "agreement_between_methods": {"the_level_lies": {"in the gap's lower half": "HSE06, DD-r²SCAN, HISS and r²SCAN"}, "the_lower_barrier_on_the_curves_is": {"the hole's": "HSE06, DD-r²SCAN, HISS and r²SCAN"}, "the_electron's_capture_is": {"inverted": "HSE06, DD-r²SCAN, HISS and r²SCAN"}, "the_hole's_capture_is": {"inverted": "HSE06, DD-r²SCAN, HISS and r²SCAN"}, "range_of_λ_among_the_hybrids_as_percent_of_its_mean": 9}, "atoms_in_HSE06": {"orbital_that_takes_the_carrier": "By Löwdin's projections at x = 0.5 and one k-point, which can make like atoms differ, it has 69% on N1 (mostly p) and 6% on Hf1 (mostly d), and 1% on the half of the atoms that is furthest from the defect.", "bonds_and_near_distances_that_change_most_Å_from_+1_to_0": ["Hf1–N1 2.160 → 2.009", "Al3–N1 2.057 → 1.943", "O2–Hf1 1.972 → 2.063", "O6–Al4 2.019 → 1.929", "Al3–O5 1.987 → 2.073", "Al2–O7 1.904 → 1.986"], "columns": "atom | place at x = 0, in Å from the defect's middle | move to x = 1, in Å | moments at x = 0 and 1, in μB | Bader charges likewise", "nearest_atoms": ["Hf1 | -0.39 0.67 0.75 | 0.02 -0.09 -0.05 | 0.05 0.00 | 2.70 2.66", "N1 | 0.39 -0.67 -0.75 | -0.04 0.06 0.01 | 0.69 0.00 | -1.62 -2.21", "Al1 | -0.43 -2.18 -1.58 | 0.01 0.07 0.07 | 0.03 0.00 | 2.58 2.57", "Al2 | 2.08 -0.80 0.18 | -0.06 0.02 -0.09 | 0.02 0.00 | 2.57 2.57", "O1 | 1.40 0.54 1.56 | 0.00 0.01 0.01 | 0.00 0.00 | -1.60 -1.61", "O2 | -1.25 2.27 1.52 | 0.01 0.00 -0.01 | 0.01 0.00 | -1.59 -1.64", "O3 | -1.40 -0.87 1.50 | -0.05 0.00 0.06 | 0.01 0.00 | -1.60 -1.62", "Al3 | -0.49 0.62 -2.08 | 0.08 -0.03 0.02 | 0.03 0.00 | 2.58 2.57", "O4 | 0.28 2.00 -0.72 | 0.01 0.02 0.00 | 0.01 0.00 | -1.63 -1.65", "O5 | -1.95 0.61 -0.73 | -0.04 0.01 0.02 | 0.00 0.00 | -1.65 -1.65", "O6 | 1.20 0.73 -2.82 | 0.04 0.05 -0.07 | 0.04 0.00 | -1.70 -1.73", "O7 | 3.46 -0.76 1.49 | -0.01 0.00 -0.02 | 0.00 0.00 | -1.72 -1.72", "Al4 | 1.95 2.02 -4.18 | 0.00 0.00 0.00 | 0.00 0.00 | 2.59 2.59"]}, "curves_in_HSE06": {"columns": "x | Q in u½Å | the cell's energy in eV above its own minimum, of Hf_Al–N_O(+1) | of Hf_Al–N_O(0). Brackets mark a point that the curve leaves out, as one charge's electrons are changing their state there or before it, and a dash one that wasn't obtained.", "points": ["-1.66 | -3.16 | 2.602 | 6.910", "-1.22 | -2.32 | 1.401 | 4.876", "-0.80 | -1.52 | 0.600 | 3.250", "-0.39 | -0.73 | 0.140 | 1.963", "0.00 | 0.00 | 0.000 | 1.041", "0.25 | 0.48 | 0.059 | 0.593", "0.50 | 0.95 | 0.236 | 0.267", "0.75 | 1.43 | 0.529 | 0.068", "1.00 | 1.90 | 0.937 | 0.000", "1.36 | 2.59 | 1.713 | 0.147", "1.73 | 3.29 | (2.674) | 0.610", "2.09 | 3.99 | (3.634) | 1.412", "2.47 | 4.70 | – | 2.614"]}, "host_crystal": {"primitive_cell_Å": ["-4.7596 0.0000 0.0000", "2.3798 -4.1219 0.0000", "-2.3798 1.3740 4.3321"], "supercell_matrix": [[-2, -3, -1], [0, 2, -1], [3, 0, -1]], "nearest_image_Å": 12.7, "means_over_directions_in_r²SCAN": {"optical_permittivity": 3.1, "static_permittivity": 10.1, "mean_longitudinal_optical_phonon_meV": 108}, "masses_of_one_band_and_valley_in_HSE06": {"electron": {"density_of_states": 0.38, "harmonic_mean": 0.38}, "hole": {"density_of_states": 2.1, "harmonic_mean": 0.9}}}, "run_times": ["HSE06 relaxation and search for lower electronic states in our DFT code, 3 runs (190 atoms): 20 to 24 s each on one H100.", "HSE06 in our DFT code: both charges' relaxations, the points of both curves, and the searches for lower electronic states (190 atoms): 159 s on one H100.", "HSE06 relaxation of the perfect supercell, and band edges in the primitive cell, in our DFT code (190 atoms): 22 s on one H200.", "HSE06 electron–phonon couplings with the band edges in our DFT code (190 atoms): 145 s on one H100.", "DD-r²SCAN in our DFT code: both charges' relaxations, the points of both curves, and the searches for lower electronic states (190 atoms): 216 s on one H100.", "DD-r²SCAN relaxation of the perfect supercell, and band edges in the primitive cell, in our DFT code (190 atoms): 14 s on one H200.", "HISS in our DFT code: both charges' relaxations, the points of both curves, and the searches for lower electronic states (190 atoms): 222 s on one H100.", "HISS relaxation of the perfect supercell, and band edges in the primitive cell, in our DFT code (190 atoms): 28 s on one H200.", "r²SCAN in our DFT code: both charges' relaxations, the points of both curves, and the searches for lower electronic states (190 atoms): 547 s on 32 vCPUs (Intel Xeon 6975P-C).", "r²SCAN relaxation of the perfect supercell, and band edges in the primitive cell, in our DFT code (190 atoms): 12 s on 32 vCPUs (AMD EPYC)."]}